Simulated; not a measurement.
{"property": "formation energy and charge levels of a defect in a 2D semiconductor or insulator", "host": "monolayer PtS₂ (1T)", "formula": "PtS2", "defect": "an adatom of Si", "symbol": "Si_ad", "series": ["Adatoms on monolayer PtS₂, with what is put in changing", "Monolayers with Si as an adatom, with the host changing"], "method": "Plane-wave PAW DFT in our DFT code, on a free-standing monolayer that repeats only in its plane, with no symmetry and no vibrations. r²SCAN+rVV10 made 115 rough relaxations in a cell of 36 sites at one k-point, from different sites, remade bonds, random moves and net spins, and from the lowest neutral shapes among 120 relaxations in a learned potential. The search had no starts from the learned potential PET-MAD. In 3,051 other cases its starts gave a neutral form over 0.1 eV (4% of a typical gap) below the other first starts' in 1.0%, and such a form of another defect in 2.4%. That test covered only neutral states. r²SCAN+rVV10 relaxed the lowest few at each charge in the main cell of 75 sites at Γ, and HSE06, which has no dispersion here, relaxed the lowest few of those, and each charge's shape at the next. r²SCAN+rVV10 also tried HSE06's lowest. rev-vdW-DF2 relaxed only r²SCAN+rVV10's lowest, or failing that HSE06's. Each of these three functionals has its own lattice, which is held. Forces were brought under 0.025 eV/Å. The charges from −2 to +2 were tried. The screened hybrid is a single point on HSE06's structure. It is r²SCAN with a share of exact exchange that follows the sheet's calculated screening, from 7% at short range to 100% at long range. Spin–orbit coupling is only in the values that name it, which are single points with any moment along the normal. Each listed charge's lowest state in the main cell was tested by our DFT code's search for lower electronic states. A charged cell is corrected to a lone defect by our own form of the dielectric-slab correction (after Komsa and others, Phys. Rev. X 4, 031044), with r²SCAN+rVV10's static polarisabilities and the far atoms' potentials.", "lab_check_and_known_error": "This kind missed its lab check for levels, sites and ionisation energies, and passed it for the type of doping. The levels were measured by tunnelling in Mo and W dichalcogenides on substrates, while these sheets are free, and are themselves uncertain by 0.1 to 0.35 eV. With spin–orbit shifts added, HSE06's one-electron levels missed 21 measured depths by 0.30 eV on average (14% of the gap, against a mark of 10%), mostly by being shallower, and ordered 87% of clearly different pairs rightly. Its charge transition levels missed 12 by 0.29 eV (15%), the screened hybrid's by 0.27 (14%), and both ordered only 55% rightly. HSE06 had the measured type of doping in 24 of 26 cases, and the site, shape or spin in 10 of 14, some of them measured on thicker crystals, and two hosts' ionisation energies missed by 3% on average. Before doubtful measurements were set aside those were 25 of 29, 10 of 15 and, for three hosts, 6%. No formation energy was checked against a measurement. In r²SCAN+rVV10, and mostly in Mo and W dichalcogenides, a cell about twice as large moved formation energies and levels by 0.02 eV on average (under 1% of the mean energy or gap), though a shallow carrier's can move by 0.2. In that functional VASP repeated 49 formation energies to 0.02 eV on average (0.7% of their mean size), and 99 levels to under 0.01 eV (0.3% of the gap). In 59 cases from across this kind, a search with three times the starts found an HSE06 state that was over 0.1 eV lower (4% of a typical gap) at 10 of 195 charges, by up to 0.85 eV, though at none in a Mo or W dichalcogenide.", "definitions": "A defect counts as named while its guests stay near their sites and no other atom leaves its own by most of a bond. Other defects of the same atoms, such as swaps, weren't searched in full. Charge transition levels are thermodynamic, between the lowest shapes and spins found at each charge, and include the weakly screened energy of charging a sheet in vacuum. Of the band gaps, only the screened hybrid's and G₀W₀'s have that energy too, so a level just beyond another method's edge (a negative depth) can be inside a free sheet's gap. The screened hybrid's depths can be a few tenths of an eV too large, as its gap is mostly wider than G₀W₀'s and lacks spin–orbit coupling. A substrate or a dielectric would narrow the gap, and make donors and acceptors shallower. A carrier spreads over the cell if its mean weight on the outer half of the atoms is over 60% of that on all. A charge that is only such a carrier isn't counted, and a method that doesn't hold a charge has no value for its levels. A defect that is positive at mid-gap acts as a donor, and one that is negative as an acceptor, while a neutral one may still be a deep trap. There two charges are given where a level lies within 0.1 eV, and a neutral defect's spread carrier counts as given up. The screening length is 2π times the in-plane polarisability. One-electron levels are Kohn–Sham eigenvalues above that method's valence band, aligned by the far atoms with no charge correction. They're among the ten bands on either side of the last filled one, less those that spread over the cell. Without spin or spin–orbit coupling each holds two electrons. HSE06's solid reservoirs have r²SCAN+rVV10's cells, which are scaled to its own minimum unless they hold layers, chains or molecules. In a limit that is rich in one of the host's elements, the monolayer sets the other's, and no further compound is considered. A method in which the monolayer is unstable against its elements has no such limits. Heights count from the bent sheet, and nearest atoms are in Å from the defect's middle, with z along the normal. Moments are Hirshfeld's. A small v is a vacancy.", "notes": ["HSE06 suits metals poorly, so its formation energies that rest on metallic Pt are less sure, though the levels don't rest on that. In HSE06, r²SCAN+rVV10 and rev-vdW-DF2 that metal has a cohesion of about 4.9, 6.1 and 5.9 eV an atom.", "In HSE06 and r²SCAN+rVV10 neutral Si_ad is metastable, since the same atoms are lower as another defect, which is described at the end. No barrier between them was calculated, and no other neutral value is of that form.", "In HSE06 the level to the charge -2 lies well inside the conduction band, and isn't listed.", "In HSE06 the charge -1 is stable over less than 0.15 eV, which is within the method's error."], "host_values": {"lattice_constants_Å": {"HSE06": [3.525], "r²SCAN+rVV10": [3.524], "rev-vdW-DF2": [3.551]}, "bonds_in_HSE06_Å": {"Pt–S": [2.38]}, "band_gap_eV": {"HSE06": 2.69, "screened hybrid": 3.16, "r²SCAN+rVV10": 2.06, "rev-vdW-DF2": 1.76, "r²SCAN+rVV10 with spin–orbit coupling": 2.02, "G₀W₀ from r²SCAN, on HSE06's structure": 3.03}, "valence_band_from_the_vacuum_eV": {"HSE06": -7.02, "screened hybrid": -7.26, "r²SCAN+rVV10": -6.68, "rev-vdW-DF2": -6.56, "r²SCAN+rVV10 with spin–orbit coupling": -6.6}, "static_screening_length_in_r²SCAN+rVV10_Å": 37.1, "carriers_trapped_by_the_perfect_sheet": {"about": "In the same cells and methods, the sheet with no defect was searched for a pair of holes or of electrons that traps itself, from joined atoms and broken bonds, and in HSE06 for a single carrier, from a few distortions. A positive depth means that they are lower trapped than in the band, and a negative one that the state is metastable. No barrier to trapping was calculated, and none of this was checked against a measurement.", "states": [{"carriers": "an electron", "structure_in_HSE06": "No bond is made or broken. The largest moment is 0.37 μB, on Pt.", "transition": "(0/-1)", "below_the_conduction_band_eV": {"HSE06": -0.29, "screened hybrid": 0.0}}, {"carriers": "a hole", "structure_in_HSE06": "No bond is made or broken. The largest moment is 0.27 μB, on S.", "transition": "(+1/0)", "above_the_valence_band_eV": {"HSE06": -0.38}}]}, "formation_energy_eV_per_formula_unit": {"HSE06": -1.43, "r²SCAN+rVV10": -1.1, "rev-vdW-DF2": -0.99}}, "formation_energy_when_neutral_eV": {"caution": "Some of these results are doubtful; see the notes after them.", "from diamond-structure Si": {"HSE06": 0.82, "r²SCAN+rVV10": 0.86, "rev-vdW-DF2": 0.73}, "notes_on_the_results": {"caution": ["In HSE06 the neutral adatom has moved one of the sheet's atoms 1.7 Å off its site, so this isn't a plain adatom's value. At the charge 0 the same atoms were 0.9 eV lower as another defect, in HSE06, which isn't counted."]}}, "energy_released_as_the_free_neutral_atom_joins_the_sheet_eV": {"HSE06": 3.76, "r²SCAN+rVV10": 3.95, "rev-vdW-DF2": 3.89}, "charge_with_the_Fermi_level_at_mid_gap": {"HSE06": "0", "screened hybrid": "0", "r²SCAN+rVV10": "0", "rev-vdW-DF2": "0"}, "charges_stable_within_the_gap": {"HSE06": [0, -1], "screened hybrid": [2, 0, -1]}, "charge_transition_levels": [{"transition": "(+2/+1)", "caution": "Some of these results are doubtful; see the notes after them.", "from_the_vacuum_eV": {"HSE06": -6.69, "screened hybrid": -6.75, "r²SCAN+rVV10": -6.72, "rev-vdW-DF2": -6.71, "r²SCAN+rVV10 with spin–orbit coupling": -6.71}, "above_the_valence_band_eV": {"HSE06": 0.33, "screened hybrid": 0.51, "r²SCAN+rVV10": -0.04, "rev-vdW-DF2": -0.15, "r²SCAN+rVV10 with spin–orbit coupling": -0.11}, "below_the_conduction_band_eV": {"HSE06": 2.36, "screened hybrid": 2.65, "r²SCAN+rVV10": 2.1, "rev-vdW-DF2": 1.91, "r²SCAN+rVV10 with spin–orbit coupling": 2.12}, "notes_on_the_results": {"caution": ["At the charge +2 the same atoms were 1.7 eV lower as another defect, in r²SCAN+rVV10's rough search, which isn't counted. At the charge +1 the same atoms were 2.2 eV lower as another defect, in r²SCAN+rVV10's rough search, which isn't counted. In HSE06 the charge +1 is never the lowest (negative U)."]}}, {"transition": "(+1/0)", "caution": "Some of these results are doubtful; see the notes after them.", "from_the_vacuum_eV": {"HSE06": -7.36, "screened hybrid": -7.39, "r²SCAN+rVV10": -7.29, "rev-vdW-DF2": -7.2, "r²SCAN+rVV10 with spin–orbit coupling": -7.3}, "above_the_valence_band_eV": {"HSE06": -0.35, "screened hybrid": -0.12, "r²SCAN+rVV10": -0.61, "rev-vdW-DF2": -0.64, "r²SCAN+rVV10 with spin–orbit coupling": -0.7}, "below_the_conduction_band_eV": {"HSE06": 3.03, "screened hybrid": 3.28, "r²SCAN+rVV10": 2.67, "rev-vdW-DF2": 2.4, "r²SCAN+rVV10 with spin–orbit coupling": 2.72}, "notes_on_the_results": {"caution": ["In HSE06 the neutral adatom has moved one of the sheet's atoms 1.7 Å off its site, so this level may join two forms. In HSE06 the perfect sheet's own level for trapped holes is deeper than this one or within 0.2 eV of it, so in this step the defect holds them little better, if at all. At the charge +1 the same atoms were 2.2 eV lower as another defect, in r²SCAN+rVV10's rough search, which isn't counted. At the charge 0 the same atoms were 0.9 eV lower as another defect, in HSE06, which isn't counted. In HSE06 the charge +1 is never the lowest (negative U)."]}}, {"transition": "(0/-1)", "caution": "Some of these results are doubtful; see the notes after them.", "from_the_vacuum_eV": {"HSE06": -4.41, "screened hybrid": -4.5, "r²SCAN+rVV10": -4.51, "rev-vdW-DF2": -4.55, "r²SCAN+rVV10 with spin–orbit coupling": -4.49}, "above_the_valence_band_eV": {"HSE06": 2.61, "screened hybrid": 2.77, "r²SCAN+rVV10": 2.17, "rev-vdW-DF2": 2.01, "r²SCAN+rVV10 with spin–orbit coupling": 2.11}, "below_the_conduction_band_eV": {"HSE06": 0.08, "screened hybrid": 0.39, "r²SCAN+rVV10": -0.11, "rev-vdW-DF2": -0.25, "r²SCAN+rVV10 with spin–orbit coupling": -0.09}, "notes_on_the_results": {"caution": ["In HSE06 the neutral adatom has moved one of the sheet's atoms 1.7 Å off its site, so this isn't a plain adatom's value. At the charge 0 the same atoms were 0.9 eV lower as another defect, in HSE06, which isn't counted."]}}, {"transition": "(+2/0)", "caution": "Some of these results are doubtful; see the notes after them.", "from_the_vacuum_eV": {"HSE06": -7.03, "screened hybrid": -7.07, "r²SCAN+rVV10": -7.0, "rev-vdW-DF2": -6.96, "r²SCAN+rVV10 with spin–orbit coupling": -7.0}, "above_the_valence_band_eV": {"HSE06": -0.01, "screened hybrid": 0.2, "r²SCAN+rVV10": -0.32, "rev-vdW-DF2": -0.4, "r²SCAN+rVV10 with spin–orbit coupling": -0.41}, "below_the_conduction_band_eV": {"HSE06": 2.7, "screened hybrid": 2.96, "r²SCAN+rVV10": 2.39, "rev-vdW-DF2": 2.16, "r²SCAN+rVV10 with spin–orbit coupling": 2.42}, "notes_on_the_results": {"caution": ["In HSE06 the neutral adatom has moved one of the sheet's atoms 1.7 Å off its site, so this level may join two forms. At the charge +2 the same atoms were 1.7 eV lower as another defect, in r²SCAN+rVV10's rough search, which isn't counted. At the charge 0 the same atoms were 0.9 eV lower as another defect, in HSE06, which isn't counted."]}}], "agreement_of_the_methods": "HSE06, r²SCAN+rVV10 and rev-vdW-DF2 agree on the sign of the formation energy from the elements, and span 0.13 eV, or 15% of the largest. HSE06, screened hybrid, r²SCAN+rVV10 and rev-vdW-DF2 agree on its charge at mid-gap. From the vacuum, the 4 functionals' (+2/+1) levels span 0.06 eV, or 2% of HSE06's gap. From the vacuum, the 4 functionals' (+1/0) levels span 0.19 eV, or 7% of HSE06's gap. From the vacuum, the 4 functionals' (0/-1) levels span 0.14 eV, or 5% of HSE06's gap. From the vacuum, the 4 functionals' (+2/0) levels span 0.11 eV, or 4% of HSE06's gap.", "states": [{"charge": 2, "method": "HSE06", "net_spin_μB": 0, "structure": "One Si lies 1.40 Å beyond the sheet's outer plane of atoms, in line with a site of Pt along the normal, with 3 S at 2.42 Å and 1 Pt at 2.69 Å.", "Bader_charges_e": ["Si +1.25"], "one_electron_levels_in_the_gap_eV": {"HSE06": ["2.00 (×2): empty, 54% on S, 33% on Pt, 14% on Si", "2.44 (×3): empty, 58% on S, 38% on Pt"], "r²SCAN+rVV10 with spin–orbit coupling": ["1.26 (×2): empty", "1.32 (×2): empty", "1.66 (×2): empty", "1.70 (×2): empty", "1.78 (×2): empty", "2.00 (×2): empty"]}, "charge_correction_eV": 3.4, "nearest_atoms": ["Si 0.00 0.00 2.68", "S -1.74 -1.01 1.34", "S 1.74 -1.01 1.34", "S 0.00 2.01 1.34", "Pt 0.00 0.00 -0.01"]}, {"charge": 1, "method": "HSE06", "net_spin_μB": 1, "structure": "One Si lies 1.17 Å beyond the sheet's outer plane of atoms, in line with a site of Pt along the normal, with 3 S at 2.31 and 2.48 (×2) Å and 1 Pt at 2.54 Å. Of the host's atoms, these have drawn apart: Pt–S from 2.38 to 2.98 Å.", "largest_moments_μB": ["S 0.35", "Pt 0.34", "S 0.12"], "Bader_charges_e": ["Si +1.22"], "one_electron_levels_in_the_gap_eV": {"HSE06": ["0.10: up, filled, 62% on S, 20% on Pt, 18% on Si", "0.62: up, filled, 65% on S, 34% on Pt", "2.12: up, empty, 51% on S, 32% on Pt, 17% on Si", "2.50: up, empty, 58% on S, 36% on Pt, 6% on Si", "2.68: up, empty, 56% on S, 39% on Pt, 5% on Si", "0.13: down, filled, 62% on S, 19% on Pt, 19% on Si", "2.00: down, empty, 58% on S, 39% on Pt", "2.15: down, empty, 51% on S, 32% on Pt, 17% on Si", "2.52: down, empty, 58% on S, 36% on Pt, 6% on Si"], "r²SCAN+rVV10 with spin–orbit coupling": ["0.10 (×2): filled", "0.57: filled", "1.28: empty", "1.44 (×2): empty", "1.79 (×2): empty"]}, "charge_correction_eV": 0.85, "nearest_atoms": ["Si 0.00 0.00 2.45", "S 1.87 -1.08 1.65", "S -0.20 2.15 1.25", "S -1.97 -0.90 1.25", "Pt -0.24 0.14 -0.07"], "next_states_found": [{"higher_by_eV": {"HSE06": 0.19}, "net_spin_μB": 1, "structure": "One Si lies 1.46 Å beyond the sheet's outer plane of atoms, bridging two atoms, with 2 S at 2.30 Å and 1 Pt at 2.73 Å."}]}, {"charge": 0, "method": "HSE06", "net_spin_μB": 0, "structure": "One S lies 1.29 Å outwards and 1.04 Å sideways from a site of S, with 1 Si at 2.00 Å and 1 Pt at 2.51 Å. From it, that site's other neighbours are 2 Pt at 3.81 Å. One Si lies 0.14 Å inwards and 0.31 Å sideways from a site of S, with 1 S at 2.00 Å and 3 Pt at 2.27 (×2) and 2.60 Å. The sheet bends by 0.2 Å across the cell.", "Bader_charges_e": ["S -0.96", "Si +2.28"], "one_electron_levels_in_the_gap_eV": {"HSE06": ["0.33: filled, 71% on S, 22% on Pt, 8% on Si", "2.52: empty, 60% on S, 38% on Pt", "2.66: empty, 56% on S, 39% on Pt, 5% on Si"], "r²SCAN+rVV10 with spin–orbit coupling": ["0.28 (×2): filled", "1.76 (×2): empty", "1.98 (×2): empty"]}, "nearest_atoms": ["S 0.58 0.34 2.69", "Si -0.58 -0.34 1.21", "Pt -0.35 -2.29 0.08", "Pt -2.15 0.84 0.08", "Pt 1.57 0.91 0.45", "S 1.44 -1.08 -0.90", "S -0.21 1.79 -0.90", "S -2.08 -1.20 -1.18", "S 1.54 3.04 1.46", "S 3.41 -0.19 1.46", "S -2.14 -3.31 1.22", "S -3.94 -0.20 1.22", "S 1.41 -3.29 1.32", "S -2.15 2.86 1.32"], "next_states_found": [{"higher_by_eV": {"HSE06": 1.22}, "net_spin_μB": 0, "structure": "One Si lies 1.01 Å beyond the sheet's outer plane of atoms, bridging two atoms, with 1 S at 2.22 Å and 1 Pt at 2.35 Å. Of the host's atoms, these have drawn apart: Pt–S from 2.38 to 3.33 Å. The sheet bends by 0.2 Å across the cell."}, {"higher_by_eV": {"HSE06": 1.25}, "net_spin_μB": 0, "structure": "One S lies 0.49 Å outwards and 0.88 Å sideways from a site of S, with 1 Si at 2.12 Å and 2 Pt at 2.35 and 2.47 Å. From it, that site's other neighbours are 1 Pt at 3.45 Å. One Si lies 0.71 Å outwards and 1.31 Å sideways from a site of S, with 1 S at 2.12 Å and 2 Pt at 2.34 and 2.89 Å. The sheet bends by 0.2 Å across the cell."}]}, {"charge": -1, "method": "HSE06", "net_spin_μB": 1, "structure": "One S lies 1.17 Å outwards and 1.07 Å sideways from a site of S, with 1 Si at 2.04 Å and 1 Pt at 2.42 Å. From it, that site's other neighbours are 2 Pt at 3.71 Å. One Si lies 0.21 Å outwards and 0.70 Å sideways from a site of S, with 1 S at 2.04 Å and 2 Pt at 2.32 Å. The sheet bends by 0.2 Å across the cell.", "largest_moments_μB": ["Si 0.42", "Pt 0.08", "Pt 0.08"], "Bader_charges_e": ["S -0.97", "Si +1.86"], "one_electron_levels_in_the_gap_eV": {"HSE06": ["0.08: up, filled, 78% on S, 21% on Pt", "0.13: up, filled, 74% on S, 20% on Pt, 6% on Si", "0.56: up, filled, 70% on S, 23% on Pt, 7% on Si", "1.39: up, filled, 40% on S, 34% on Si, 26% on Pt", "0.09: down, filled, 78% on S, 21% on Pt", "0.22: down, filled, 74% on S, 21% on Pt, 5% on Si", "0.63: down, filled, 69% on S, 23% on Pt, 8% on Si", "2.54: down, empty, 47% on S, 35% on Pt, 18% on Si"], "r²SCAN+rVV10 with spin–orbit coupling": ["0.08 (×2): filled", "0.16: filled", "0.21: filled", "0.50: filled", "0.54: filled", "1.17: filled", "1.90: empty"]}, "charge_correction_eV": 0.8, "nearest_atoms": ["S 0.77 0.44 2.58", "Si -0.77 -0.44 1.57", "Pt -0.19 -2.18 0.14", "Pt -1.98 0.92 0.14", "Pt 1.75 1.01 0.44", "S 1.58 -0.99 -0.84", "S -0.07 1.86 -0.84", "S -1.90 -1.10 -1.11", "S -1.99 -3.23 1.24", "S -3.79 -0.11 1.24", "S 3.57 -0.09 1.45", "S 1.71 3.14 1.45", "S 1.57 -3.20 1.35", "S -1.98 2.96 1.35"], "next_states_found": [{"higher_by_eV": {"HSE06": 1.09}, "net_spin_μB": 1, "structure": "One Si lies 1.09 Å beyond the sheet's outer plane of atoms, bridging two atoms, with 1 S at 2.15 Å and 1 Pt at 2.40 Å. Of the host's atoms, these have drawn apart: Pt–S from 2.38 to 3.30 Å. The sheet bends by 0.2 Å across the cell."}]}], "lowest_neutral_shapes_of_the_search": [{"method": "r²SCAN+rVV10, roughly, in the small cell", "above_the_lowest_eV": 0.0, "net_spin_μB": 0, "structure": "One Si lies 1.01 Å beyond the sheet's outer plane of atoms, bridging two atoms, with 1 S at 2.23 Å and 1 Pt at 2.36 Å. Of the host's atoms, these have drawn apart: Pt–S from 2.39 to 3.30 Å."}, {"method": "r²SCAN+rVV10, roughly, in the small cell", "above_the_lowest_eV": 0.11, "net_spin_μB": 0, "structure": "One S lies 0.48 Å outwards and 0.87 Å sideways from a site of S, with 1 Si at 2.12 Å and 2 Pt at 2.36 and 2.49 Å. From it, that site's other neighbours are 1 Pt at 3.42 Å. One Si lies 0.73 Å outwards and 1.30 Å sideways from a site of S, with 1 S at 2.12 Å and 2 Pt at 2.33 and 2.95 Å."}, {"method": "r²SCAN+rVV10, roughly, in the small cell", "above_the_lowest_eV": 0.41, "net_spin_μB": 2, "structure": "One Si lies 1.18 Å beyond the sheet's outer plane of atoms, with 3 S at 2.21, 2.53 and 2.58 Å and 1 Pt at 2.52 Å. Of the host's atoms, these have drawn apart: Pt–S from 2.39 to 2.97 Å."}, {"method": "r²SCAN+rVV10, roughly, in the small cell", "above_the_lowest_eV": 0.48, "net_spin_μB": 0, "structure": "One Si lies 1.44 Å beyond the sheet's outer plane of atoms, bridging two atoms, with 2 S at 2.23 and 2.25 Å and 1 Pt at 2.72 Å."}], "the_same_neutral_atoms_as_another_defect": {"lower_by_eV": {"HSE06": 0.89, "r²SCAN+rVV10": 0.95}, "method": "HSE06", "net_spin_μB": 0, "structure": "One Pt lies 1.62 Å along the normal from a site of Pt, with 1 Si at 2.19 Å and 3 S at 2.33 Å. From it, that site's other neighbours are 3 S at 3.58 Å. One Si lies 0.57 Å along the normal from a site of Pt, with 3 S at 2.18 Å and 1 Pt at 2.19 Å."}, "run_times": ["r²SCAN+rVV10 single point in our DFT code (36 atoms): 13 s on 4 vCPUs (AMD EPYC).", "r²SCAN+rVV10 rough relaxations of the search, up to eight in turn, in our DFT code, 21 runs (37 atoms): 30 to 879 s each on 4 vCPUs (AMD EPYC 9755).", "relaxations with a learned potential, and not DFT (37 atoms): 9 s on one shared H100.", "r²SCAN+rVV10 single point in our DFT code, 7 runs (75 to 76 atoms): 23 to 115 s each on 16 vCPUs (AMD EPYC, AMD EPYC 9755).", "r²SCAN+rVV10 relaxation in our DFT code, 13 runs (76 atoms): 66 to 305 s each on 16 vCPUs (AMD EPYC 9755, Intel Xeon 6975P-C).", "HSE06 single point in our DFT code (75 atoms): 12 s on one H200.", "HSE06 relaxation in our DFT code, 18 runs (76 atoms): 10 to 20 s each on one H100.", "r²SCAN+rVV10 search for a lower electronic state in our DFT code, 6 runs (76 atoms): 222 to 514 s each on 16 vCPUs (AMD EPYC 9755).", "HSE06 search for a lower electronic state in our DFT code, 6 runs (76 atoms): 20 to 44 s each on one H100.", "screened hybrid single point in our DFT code (75 atoms): 20 s on one H200.", "screened hybrid single point with a search for a lower electronic state in our DFT code, 5 runs (76 atoms): 29 to 61 s each on one H100.", "rev-vdW-DF2 single point in our DFT code (75 atoms): 12 s on 16 vCPUs (AMD EPYC).", "rev-vdW-DF2 relaxation with a search for a lower electronic state in our DFT code, 5 runs (76 atoms): 71 to 181 s each on 16 vCPUs (AMD EPYC 9755).", "r²SCAN+rVV10 spin–orbit single point in our DFT code (75 atoms): 12 s on one H200.", "r²SCAN+rVV10 spin–orbit single point with a search for a lower electronic state in our DFT code, 5 runs (76 atoms): 15 to 26 s each on one H100."]}